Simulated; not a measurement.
{"formula": "Cs4As2S5", "space_group": "Cm", "property": "spin–orbit splittings at the band edges", "method": {"name": "r²SCAN with spin–orbit coupling", "program": "dft", "known_error": "In our tests on 11 semiconductors with no atom heavier than tellurium, r²SCAN's split-off energies were typically 5% under the measured ones (in Carrier and Wei, arXiv:cond-mat/0403409), while its gaps are usually too narrow, and its spin splittings have had only one test against measurement (Sakano et al., arXiv:1205.3005)."}, "notes": ["The bands, and so the gap, were made self-consistent with spin–orbit coupling, with no atom moved.", "Coordinates of k are in the reciprocal axes of the conventional cell.", "The remaining notes are on the crystal's structure and ground state.", "The gap in r²SCAN+rVV10 is typically 20 to 30% too narrow, by our tests."], "values": {"r²SCAN_gap_without_the_coupling_eV": 2.42, "r²SCAN_gap_with_the_coupling_eV": 2.4, "valence_top_at": "near k = (0.48, 0.48, −0.04)", "conduction_bottom_at": "near k = (0.63, 0, 0.32)", "valence_spin_splitting_meV": 3, "valence_spin_splitting_coefficient_α_eV_Å": "under 0.05", "conduction_spin_splitting_meV": 26}, "structure": {"cell": {"a": 11.428, "b": 7.902, "c": 9.361, "beta": 104.97}, "sites": [["Cs", "2a", 0, 0, 0], ["Cs", "2a", 0.1503, 0, 0.578], ["Cs", "2a", 0.3838, 0, 0.32], ["Cs", "2a", 0.7125, 0, 0.6176], ["As", "2a", 0.472, 0, 0.8481], ["As", "2a", 0.7272, 0, 0.2199], ["S", "2a", 0.6814, 0, 0.9643], ["S", "4b", 0.1323, 0.2766, 0.2789], ["S", "4b", 0.4551, 0.2168, 0.6934]], "relaxed_in": "r²SCAN+rVV10", "starting_structure": "a calculated one from the Alexandria database"}, "ground_state": {"method": "r²SCAN+rVV10", "program": "dft", "energy_above_hull_meV_per_atom": 40, "magnetic_order": "none"}, "notes_on_the_results": {"notes": ["Without the coupling, neither edge is a threefold level that lies clear of the other bands, so no split-off energy is given.", "Spins at the valence edge: the band's two branches lie 3.2 meV apart. The edge lies 0.038 Å⁻¹ from the zone-boundary point k = (0.5, 0.5, 0), where time reversal makes them meet, and under 1 meV higher than the band there. Near that point they have no splitting that is linear in k, or one with a coefficient under 0.05 eV Å. The fit gives about 0.048, which is too small to be resolved here.", "Spins at the conduction edge: the band's two branches lie 26 meV apart, with their spins along [0 1 0]. The edge is a valley away from the k-points at which time reversal makes them meet, so it has no linear coefficient. Of such points the band comes nearest to the edge at the zone-boundary point k = (1, 0, 0), 69 meV higher, near which its branches part by 2αk, with α of 0.16 eV Å along [1 0 −3], 0.06 along [0 1 0], and next to nothing at right angles to both."]}, "run_times": {"this_property": ["r²SCAN single point, 2 runs (11 atoms): 10 s (24 k-points) and 39 s (96 k-points) on 4 vCPUs (Intel Xeon).", "r²SCAN single point with band energies, 2 runs (11 atoms, 24 k-points): 5 s (bands at 44 k-points) and 11 s (bands at 63 k-points) on 16 vCPUs.", "r²SCAN single point with band energies (11 atoms, 24 k-points, bands at 26 k-points): 32 s on 4 vCPUs (Intel Xeon).", "r²SCAN+SOC single point with band energies (11 atoms, 24 k-points, with a search for the band edges over many further k-points): 50 s on 16 vCPUs (Intel Xeon).", "Together these used 23 vCPU-minutes."]}}